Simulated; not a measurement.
{"formula": "BaSrCuGe2Si", "space_group": "Fmmm", "property": "Bader charges", "method": {"name": "r²SCAN, with Bader's analysis of the density", "program": "our DFT code", "known_error": "In our tests on over 100 crystals, our DFT code's and VASP's mean charges of an element differed by 0.01 e in the median, and by about 0.3 e at most, in perchlorates, where our DFT code's match a calculation with all the electrons."}, "notes": ["A Bader charge is not an oxidation state: in a salt it's usually smaller, and in an alloy it also counts how the atoms share the space.", "Our own script averages the atoms' charges, and gives any maximum of the density on a bond between two like atoms of a non-metal or metalloid to those atoms.", "Electrons between the atoms, as in an electride, count as an atom's unless the density has a maximum there."], "values": {"mean_charges_e": {"Ba": 1.22, "Sr": 1.4, "Cu": -0.4, "Ge": -0.82, "Si": -0.58}, "mean_basin_volumes_Å3": {"Ba": 27.1, "Sr": 20.5, "Cu": 20.8, "Ge": 27.4, "Si": 26.1}}, "structure": {"cell": {"a": 8.463, "b": 9.701, "c": 14.552}, "sites": [["Ba", "8h", 0, 0.2463, 0], ["Sr", "8f", 0.25, 0.25, 0.25], ["Cu", "8i", 0, 0, 0.3286], ["Ge", "16n", 0.2477, 0, 0.4121], ["Si", "8i", 0, 0, 0.171]], "relaxed_in": "r²SCAN", "starting_structure": "a calculated one from the Open Quantum Materials Database"}, "ground_state": {"method": "r²SCAN", "program": "our DFT code", "energy_above_hull_meV_per_atom": 6, "magnetic_order": "none"}, "run_times": {"this_property": ["Our DFT code, r²SCAN single point with Bader charges (12 atoms, 288 k-points): 57 s on 4 vCPUs (AMD EPYC)."]}}